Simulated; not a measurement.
{"formula": "Bi6NbO12", "space_group": "R-3", "property": "electric field gradients and quadrupole couplings", "method": {"name": "r²SCAN", "program": "dft", "known_error": "In our tests on 74 crystals, 83 quadrupole couplings of various elements lay typically 10% from the measured ones, and within 25% four times in five, though small ones can be far off."}, "notes": ["The gradients are for atoms at rest. Vzz is the tensor's principal value of largest size. A coupling is the size of eQVzz/h, for the isotope's tabulated quadrupole moment Q (Stone, IAEA, INDC(NDS)-0833, 2021, and for Bi arXiv:2503.19488). A site's number counts its element's sites in the structure's order. The gradients are calculated with harder PAW data than usual, which can change the gradients at elements other than Bi by about a tenth.", "Spin–orbit coupling is left out, which can move the gradients at and beside Bi. In our tests it moved some heavy elements' by next to nothing, and Bi's in Bi₂Se₃ by over half."], "caution": "Some of these results are doubtful; see the notes after them.", "structure": {"cell": {"a": 10.321, "c": 9.462}, "sites": [["Bi", "18f", 0.0465, 0.2418, 0.6626], ["Nb", "3a", 0, 0, 0], ["O", "18f", 0.0412, 0.1772, 0.8824], ["O", "18f", 0.039, 0.2021, 0.3845]], "relaxed_in": "r²SCAN", "starting_structure": "a calculated one from the Alexandria database"}, "values": {"sites": {"Bi": {"Vzz_1e21_V_per_m2": -22.6, "asymmetry": 0.57, "Vzz_axis": "at 52° to its shortest bond (to O)", "isotope": "209Bi", "quadrupole_coupling_size_MHz": 230, "highest_NQR_line_MHz": 37.3}, "Nb": {"Vzz_1e21_V_per_m2": 0.71, "asymmetry": 0.0, "isotope": "93Nb", "quadrupole_coupling_size_MHz": 5.53, "highest_NQR_line_MHz": 0.921}, "O1": {"Vzz_1e21_V_per_m2": 3.99, "asymmetry": 0.42, "isotope": "17O", "quadrupole_coupling_size_MHz": 2.47, "highest_NQR_line_MHz": 0.717}, "O2": {"Vzz_1e21_V_per_m2": -6.65, "asymmetry": 0.91, "isotope": "17O", "quadrupole_coupling_size_MHz": 4.12, "highest_NQR_line_MHz": 1.11}}}, "ground_state": {"method": "r²SCAN", "program": "dft", "energy_above_hull_meV_per_atom": 47, "magnetic_order": "none"}, "notes_on_the_results": {"notes": ["By Löwdin's projections, Bi's p orbital along the axis of Vzz holds 0.61 electrons, and the two across it 0.52 each on average. These counts move charge from anions to cations, so they compare only between sites with like neighbours, and to about 0.03 electron. So small an imbalance says little about the gradient.", "At Nb, O1 and O2, a coarser mesh of k-points may change the gradient by up to a quarter, or by 0.04 × 10²¹ V/m² where it is small.", "Where the asymmetry is near 1, Vzz's sign and axis say little.", "The remaining notes are on the crystal's structure and ground state.", "The ground state's Fermi level lies about 0.2 eV below a gap of about 3.1 eV, with 1 hole between them for every 19 atoms."]}, "run_times": {"this_property": ["r²SCAN single point with electric field gradients, 2 runs (19 atoms, 800 eV cutoff): 42 s (325 k-points) and 73 s (800 k-points) on 16 vCPUs (Intel Xeon).", "r²SCAN single point (19 atoms, 325 k-points): 20 s on 16 vCPUs (Intel Xeon).", "Together these used 36 vCPU-minutes."]}}